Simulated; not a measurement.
{"formula": "SrCaMgF6", "space_group": "P-31c", "property": "Bader charges", "method": {"name": "r²SCAN, with Bader's analysis of the density", "program": "our DFT code", "known_error": "In our tests on over 100 crystals, our DFT code's and VASP's mean charges of an element differed by 0.01 e in the median, and by about 0.3 e at most, in perchlorates, where our DFT code's match a calculation with all the electrons."}, "notes": ["A Bader charge is not an oxidation state: in a salt it's usually smaller, and in an alloy it also counts how the atoms share the space.", "Our own script averages the atoms' charges, and gives any maximum of the density on a bond between two like atoms of a non-metal or metalloid to those atoms.", "The remaining notes are on the crystal's structure and ground state.", "The gap of a halide in r²SCAN is typically 25 to 35% too narrow, by our tests."], "values": {"mean_charges_e": {"Sr": 1.75, "Ca": 1.67, "Mg": 1.79, "F": -0.87}, "mean_basin_volumes_Å3": {"Sr": 17.8, "Ca": 11.8, "Mg": 4.5, "F": 17.0}}, "structure": {"cell": {"a": 5.596, "c": 10.064}, "sites": [["Sr", "2b", 0, 0, 0], ["Ca", "2c", "1/3", "2/3", 0.25], ["Mg", "2d", "2/3", "1/3", 0.25], ["F", "12i", 0.0335, 0.372, 0.6405]], "relaxed_in": "r²SCAN", "starting_structure": "a calculated one from the Alexandria database"}, "ground_state": {"method": "r²SCAN", "program": "our DFT code", "energy_above_hull_meV_per_atom": 79, "magnetic_order": "none"}, "run_times": {"this_property": ["Our DFT code, r²SCAN single point with Bader charges (18 atoms, 196 k-points): 19 s on 4 vCPUs (AMD EPYC)."]}}